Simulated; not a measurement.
{"formula": "BiAsTe3", "space_group": "P2_1/m", "property": "Seebeck coefficient against doping and temperature", "of": {"carriers": "holes"}, "method": {"name": "Boltzmann equation at a constant relaxation time, on r²SCAN's bands with spin–orbit coupling and without rVV10", "program": "The DFT code and BoltzTraP2 26.3.1", "known_error": "In our tests on 18 doped crystals with gaps under 1 eV in r²SCAN, it missed 76 measured coefficients by 24 μV/K in the median, and nine in ten by under 100. Our checks add no k-points between the lines that a note describes, so a value can occasionally be off by several times what they show, above all where many bands cross near an edge, as in a supercell."}, "notes": ["The undoped values hang on the gap, and the coefficient above all on the assumption that electrons and holes have the same relaxation time.", "Each mass is that of one parabolic band with as many holes and the same conductivity or Seebeck coefficient. Those are of the holes alone, and count the undoped crystal's own among them.", "The values without an axis are for grains of all orientations side by side. In so low a symmetry the axes are the conductivity's principal ones, which are found anew at each doping and temperature.", "While one sign of carrier conducts, the coefficient depends on how the relaxation time changes with energy, and not on its length. The second set of values has scattering in proportion to the density of states, which in doped crystals missed measurements by more, nearly always falling short, and sometimes had the wrong sign.", "The highest power factor is sought among the dopings of 10¹⁷ to 10²¹ per cm³ that give the coefficient the carriers' own sign, and leave the Fermi level within 0.5 eV of the gap.", "Doping only moves the Fermi level in the static crystal's bands, which is crude at 10²¹ per cm³. Phonon drag and polarons are left out, and whether the crystal can be so doped or so heated isn't calculated.", "The remaining notes are on the crystal's structure and ground state.", "The ground state's two gaps alone don't show whether spin–orbit coupling has inverted the bands.", "Without spin–orbit coupling, the gap in r²SCAN+rVV10 of a compound of Pb, Bi or Po can be far wider than the real one, as it is in PbTe and Bi₂Te₃.", "With spin–orbit coupling a gap in r²SCAN+rVV10 is usually too narrow, unless the bands are inverted, so it needn't be nearer the real one than the gap without."], "caution": "Some of these results are doubtful; see the notes after them.", "structure": {"cell": {"a": 7.166, "b": 4.177, "c": 11.136, "beta": 99.86}, "sites": [["Bi", "2e", 0.1469, 0.25, 0.1446], ["As", "2e", 0.2701, 0.25, 0.4955], ["Te", "2e", 0.5454, 0.25, 0.3511], ["Te", "2e", 0.7371, 0.25, 0.0292], ["Te", "2e", 0.9538, 0.25, 0.6544]], "relaxed_in": "r²SCAN+rVV10", "starting_structure": "a calculated one from the Alexandria database"}, "values": {"net_doping_per_cm3": [1e+18, 1e+19, 1e+20, 1e+21], "seebeck_coefficient_microvolt_per_K": {"300 K": [510, 370, 190, 63], "600 K": [-53, 104, 267, 104], "900 K": [-58, -35, 153, 139]}, "seebeck_coefficient_with_scattering_by_density_of_states_microvolt_per_K": {"300 K": [412, 302, 117, 18], "600 K": [-196, -89, 178, 55], "900 K": [-166, -158, -24, 83]}, "seebeck_coefficient_by_axis_microvolt_per_K": {"best conducting": {"300 K": [511, 356, 174, 62], "600 K": [-104, 105, 256, 106], "900 K": [-116, -91, 170, 142]}, "second": {"300 K": [529, 374, 193, 54], "600 K": [-18, 141, 271, 96], "900 K": [-42, -18, 168, 133]}, "third": {"300 K": [426, 432, 252, 83], "600 K": [-16, 30, 289, 120], "900 K": [26, 37, 93, 145]}}, "conductivity_over_relaxation_time_1e18_per_ohm_m_s": {"300 K": [0.049, 0.45, 4.2, 29], "600 K": [0.81, 0.82, 3.2, 24], "900 K": [3.3, 3.2, 3.7, 20]}, "conductivity_over_relaxation_time_by_axis_1e18_per_ohm_m_s": {"best conducting": {"300 K": [0.073, 0.68, 6.1, 38], "600 K": [1.0, 1.0, 4.2, 30], "900 K": [4.0, 3.8, 4.6, 26]}, "second": {"300 K": [0.06, 0.56, 5.3, 34], "600 K": [0.92, 0.97, 4.1, 28], "900 K": [3.8, 3.8, 4.3, 23]}, "third": {"300 K": [0.014, 0.12, 1.3, 16], "600 K": [0.5, 0.49, 1.4, 13], "900 K": [2.0, 2.0, 2.3, 11]}}, "undoped_seebeck_coefficient_microvolt_per_K": {"300 K": -78, "600 K": -71, "900 K": -61}, "undoped_seebeck_coefficient_with_scattering_by_density_of_states_microvolt_per_K": {"300 K": -241, "600 K": -206, "900 K": -167}, "undoped_seebeck_coefficient_by_axis_microvolt_per_K": {"best conducting": {"300 K": -81, "600 K": -125, "900 K": -119}, "second": {"300 K": 27, "600 K": -37, "900 K": -45}, "third": {"300 K": -249, "600 K": -22, "900 K": 25}}, "undoped_conductivity_over_relaxation_time_1e18_per_ohm_m_s": {"300 K": 0.019, "600 K": 0.82, "900 K": 3.3}, "undoped_conductivity_over_relaxation_time_by_axis_1e18_per_ohm_m_s": {"best conducting": {"300 K": 0.026, "600 K": 1.0, "900 K": 4.0}, "second": {"300 K": 0.02, "600 K": 0.93, "900 K": 3.8}, "third": {"300 K": 0.012, "600 K": 0.5, "900 K": 2.0}}, "undoped_carriers_of_each_sign_per_cm3": {"300 K": 1.8e+17, "600 K": 9.3e+18, "900 K": 4.6e+19}, "fermi_level_below_the_valence_band_top_eV": {"300 K": [-0.11, -0.05, 0.02, 0.14], "600 K": [-0.16, -0.14, -0.04, 0.12], "900 K": [-0.18, -0.18, -0.11, 0.09]}, "conductivity_mass_in_electron_masses": {"300 K": [0.62, 0.62, 0.66, 0.96], "600 K": [0.86, 0.86, 0.89, 1.2], "900 K": [1.1, 1.1, 1.2, 1.4]}, "seebeck_mass_in_electron_masses": {"300 K": [1.8, 1.8, 1.9, 2.1], "600 K": [2.0, 2.0, 2.0, 1.9], "900 K": [2.0, 2.0, 2.0, 1.9]}, "highest_power_factor_over_relaxation_time_1e10_W_per_m_K2_s": {"300 K": 18, "600 K": 33, "900 K": 40}, "doping_at_that_power_factor_per_cm3": {"300 K": 4e+20, "600 K": 4e+20, "900 K": 7e+20}, "seebeck_coefficient_at_that_power_factor_microvolt_per_K": {"300 K": 117, "600 K": 168, "900 K": 162}, "gap_of_these_bands_eV": 0.28}, "ground_state": {"method": "r²SCAN+rVV10", "program": "dft", "energy_above_hull_meV_per_atom": 56, "magnetic_order": "none"}, "notes_on_the_results": {"notes": ["The undoped crystal's own electrons and holes change the coefficient by 10 μV/K or more up to 10¹⁸ per cm³ at 300 K, up to 10²⁰ at 600 K and up to 10²⁰ at 900 K, and the second set's often at heavier doping and lower temperature too. Those values, of which some even have their sign reversed, hang on the gap, and on giving electrons and holes the same relaxation time. r²SCAN usually makes a gap too narrow. HSE06 gives these bands a gap of 0.40 eV.", "The bands have a gap of 0.28 eV, against a gap of 0.68 eV without spin–orbit coupling.", "Within 0.3 eV of their top, the valence bands have maxima at a point near k = (0, 0.26, 0) (2 valleys), at a point near k = (0.13, 0.05, 0) (4 valleys, 0.07 eV lower), at a point near k = (0.3, 0.08, 0.39) (4 valleys, 0.10 eV lower), at a point near k = (0, 0.2, 0.5) (2 valleys, 0.27 eV lower) and further off at other points. Here k is in the reciprocal axes of the conventional cell. Valleys with a barrier of under 15 meV between them count as one. Where two bands cross, the interpolation can make the crossing look like a valley.", "The sums count the calculated bands' states within 1.2 eV of the band edges, with BoltzTraP2's limit on the Fermi function's argument (fd._FD_XMAX) set to 60. For the second set, our script finds the mean squared velocity at each energy in bins of 0.005 meV, on up to eight randomly shifted k-meshes.", "BoltzTraP2 interpolated the bands from 1,320 k-points that symmetry leaves distinct, and misses further points near the edges by about 1 meV. The crystal's lattice planes lie up to 11.0 Å apart, so each k-point near a band edge was put on a line of 12 across the zone, at right angles to those planes. As a check, the sums were repeated with lines of half as many, and with a Fourier series that is smoother from one line to the next, and on a coarser mesh of the interpolated bands, each time with other random shifts. That changes the given tables of Seebeck coefficients and conductivities by 3% or less, with a coefficient's size taken as at least 86 μV/K and at most 500."]}, "run_times": {"this_property": ["r²SCAN single point, 2 runs (10 atoms): 8 s (30 k-points) and 18 s (126 k-points) on 4 vCPUs (AMD EPYC).", "r²SCAN single point with band energies, 3 runs (10 atoms, 72 k-points): from 9 s (bands at 51 k-points) to 24 s (bands at 149 k-points) on 16 vCPUs (AMD EPYC), summing to 44 s.", "r²SCAN+SOC single point with band energies, 5 runs (10 atoms, 60 k-points): from 22 s (bands at 40 k-points) to 95 s (bands at 205 k-points) on 16 vCPUs (AMD EPYC), summing to 4.2 min.", "r²SCAN+SOC single point with band energies, 4 runs (10 atoms, 60 k-points): from 1.9 min (bands at 204 k-points) to 5.3 min (bands at 205 k-points) on 16 vCPUs (Intel Xeon), summing to 13 min.", "BoltzTraP2, band interpolation and Boltzmann transport, 4 runs (10 atoms, 10 bands): from 30 s to 80 s (both of those: 1,320 irreducible k-points) on 4 vCPUs, summing to 3.9 min.", "BoltzTraP2, band interpolation and search for valleys (10 atoms, 10 bands, 507 irreducible k-points): 13 s on 4 vCPUs (AMD EPYC).", "Together these used 5.2 vCPU-hours."]}}